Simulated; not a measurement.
{"formula": "AlAs", "space_group": "F-43m", "property": "sound and Debye temperature", "units": {"Debye temperature": "K", "longitudinal speed of sound": "km/s", "transverse speed of sound": "km/s"}, "notes": ["The starting structure is a measured one from the Crystallography Open Database, with 2 atoms in the primitive cell.", "A method without structure_from relaxed the crystal itself. Its time sums all of its runs on this crystal, with any search of magnetic orders. A method with structure_from starts from that ground state, whose runs its time leaves out, and so does one with relaxed_again_from, which then relaxes the crystal by its own method. Runs on elements and free atoms, which many crystals share, are mostly left out too. Machines differ, so like runs' times can differ severalfold. K-points are counted before symmetry."], "calculated": {"the local density approximation": [{"method": "LDA, from the elastic constants", "program": "our DFT code", "structure_from": "LDA", "calculation": "Christoffel's equation for sound", "values": {"longitudinal speed of sound": 5.86, "transverse speed of sound": 3.3, "Debye temperature": 385}, "vCPU_hours": 0.0067, "longest_run": "Our DFT code, LDA relaxation in a fixed cell for the elastic constants (2 atoms, 432 k-points, 3 steps): 3 s on 4 vCPUs (Intel Xeon)"}], "GGAs": [{"method": "AM05, from the elastic constants", "program": "VASP 6.6.1", "structure_from": "AM05", "calculation": "Christoffel's equation for sound", "values": {"longitudinal speed of sound": 5.81, "transverse speed of sound": 3.31, "Debye temperature": 382}}, {"method": "BLYP, from the elastic constants", "program": "our DFT code", "structure_from": "BLYP", "calculation": "Christoffel's equation for sound", "values": {"longitudinal speed of sound": 5.75, "transverse speed of sound": 3.45, "Debye temperature": 390}, "vCPU_hours": 0.0067, "longest_run": "Our DFT code, BLYP relaxation in a fixed cell for the elastic constants (2 atoms, 7×7×7 k-mesh, 3 steps): 3 s on 4 vCPUs (Intel Xeon)"}, {"method": "PBE, from the elastic constants", "program": "our DFT code", "structure_from": "PBE", "calculation": "Christoffel's equation for sound", "values": {"longitudinal speed of sound": 5.79, "transverse speed of sound": 3.33, "Debye temperature": 382}, "vCPU_hours": 0.0089, "longest_run": "Our DFT code, PBE relaxation in a fixed cell for the elastic constants (2 atoms, 7×7×7 k-mesh, 3 steps): 5 s on 4 vCPUs (Intel Xeon)"}, {"method": "PBEsol, from the elastic constants", "program": "our DFT code", "structure_from": "PBEsol", "calculation": "Christoffel's equation for sound", "values": {"longitudinal speed of sound": 5.81, "transverse speed of sound": 3.27, "Debye temperature": 379}, "vCPU_hours": 0.01, "longest_run": "Our DFT code, PBEsol relaxation in a fixed cell for the elastic constants (2 atoms, 7×7×7 k-mesh, 3 steps): 6 s on 4 vCPUs (Intel Xeon)"}, {"method": "revPBE, from the elastic constants", "program": "our DFT code", "structure_from": "revPBE", "calculation": "Christoffel's equation for sound", "values": {"longitudinal speed of sound": 5.76, "transverse speed of sound": 3.35, "Debye temperature": 381}, "vCPU_hours": 0.011, "longest_run": "Our DFT code, revPBE relaxation in a fixed cell for the elastic constants (2 atoms, 7×7×7 k-mesh, 3 steps): 6 s on 4 vCPUs (Intel Xeon)"}, {"method": "RPBE, from the elastic constants", "program": "our DFT code", "structure_from": "RPBE", "calculation": "Christoffel's equation for sound", "values": {"longitudinal speed of sound": 5.75, "transverse speed of sound": 3.36, "Debye temperature": 381}, "vCPU_hours": 0.0067, "longest_run": "Our DFT code, RPBE relaxation in a fixed cell for the elastic constants (2 atoms, 7×7×7 k-mesh, 3 steps): 3 s on 4 vCPUs (Intel Xeon)"}], "GGAs with dispersion forces": [{"method": "BEEF-vdW, from the elastic constants", "program": "VASP 6.6.1", "structure_from": "BEEF-vdW", "calculation": "Christoffel's equation for sound", "values": {"longitudinal speed of sound": 5.82, "transverse speed of sound": 3.39, "Debye temperature": 387}}, {"method": "optB86b-vdW, from the elastic constants", "program": "VASP 6.6.1", "structure_from": "optB86b-vdW", "calculation": "Christoffel's equation for sound", "values": {"longitudinal speed of sound": 5.83, "transverse speed of sound": 3.34, "Debye temperature": 384}}, {"method": "optB88-vdW, from the elastic constants", "program": "VASP 6.6.1", "structure_from": "optB88-vdW", "calculation": "Christoffel's equation for sound", "values": {"longitudinal speed of sound": 5.84, "transverse speed of sound": 3.38, "Debye temperature": 388}}, {"method": "PBE+D3, from the elastic constants", "program": "our DFT code", "structure_from": "PBE+D3", "calculation": "Christoffel's equation for sound", "values": {"longitudinal speed of sound": 5.84, "transverse speed of sound": 3.3, "Debye temperature": 383}, "vCPU_hours": 0.013, "longest_run": "Our DFT code, PBE+D3 relaxation in a fixed cell for the elastic constants (2 atoms, 7×7×7 k-mesh, 3 steps): 9 s on 4 vCPUs (Intel Xeon)"}, {"method": "rev-vdW-DF2, from the elastic constants", "program": "VASP 6.6.1", "structure_from": "rev-vdW-DF2", "calculation": "Christoffel's equation for sound", "values": {"longitudinal speed of sound": 5.82, "transverse speed of sound": 3.34, "Debye temperature": 384}}, {"method": "revPBE+D3, from the elastic constants", "program": "our DFT code", "structure_from": "revPBE+D3", "calculation": "Christoffel's equation for sound", "values": {"longitudinal speed of sound": 5.87, "transverse speed of sound": 3.28, "Debye temperature": 382}, "vCPU_hours": 0.0078, "longest_run": "Our DFT code, revPBE+D3 relaxation in a fixed cell for the elastic constants (2 atoms, 432 k-points, 3 steps): 4 s on 4 vCPUs (Intel Xeon)"}, {"method": "rVV10, from the elastic constants", "program": "VASP 6.6.1", "structure_from": "rVV10", "calculation": "Christoffel's equation for sound", "values": {"longitudinal speed of sound": 5.75, "transverse speed of sound": 3.34, "Debye temperature": 380}}, {"method": "vdW-DF-cx, from the elastic constants", "program": "VASP 6.6.1", "structure_from": "vdW-DF-cx", "calculation": "Christoffel's equation for sound", "values": {"longitudinal speed of sound": 5.81, "transverse speed of sound": 3.3, "Debye temperature": 381}}, {"method": "vdW-DF2, from the elastic constants", "program": "VASP 6.6.1", "structure_from": "vdW-DF2", "calculation": "Christoffel's equation for sound", "values": {"longitudinal speed of sound": 5.68, "transverse speed of sound": 3.41, "Debye temperature": 383}}, {"method": "vdW-DF3-opt2, from the elastic constants", "program": "VASP 6.6.1", "structure_from": "vdW-DF3-opt2", "calculation": "Christoffel's equation for sound", "values": {"longitudinal speed of sound": 5.81, "transverse speed of sound": 3.33, "Debye temperature": 384}}], "meta-GGAs": [{"method": "LAK, from the elastic constants", "program": "VASP 6.6.1", "structure_from": "LAK", "calculation": "Christoffel's equation for sound", "values": {"longitudinal speed of sound": 6.16, "transverse speed of sound": 3.65, "Debye temperature": 417}}, {"method": "MS2, from the elastic constants", "program": "VASP 6.6.1", "structure_from": "MS2", "calculation": "Christoffel's equation for sound", "values": {"longitudinal speed of sound": 6.08, "transverse speed of sound": 3.49, "Debye temperature": 404}}, {"method": "OFR2, from the elastic constants", "program": "VASP 6.6.1", "structure_from": "OFR2", "calculation": "Christoffel's equation for sound", "values": {"longitudinal speed of sound": 5.94, "transverse speed of sound": 3.37, "Debye temperature": 390}}, {"method": "revTPSS, from the elastic constants", "program": "VASP 6.6.1", "structure_from": "revTPSS", "calculation": "Christoffel's equation for sound", "values": {"longitudinal speed of sound": 5.83, "transverse speed of sound": 3.34, "Debye temperature": 386}}, {"method": "r²SCAN+D3, from the elastic constants", "program": "our DFT code", "structure_from": "r²SCAN+D3", "calculation": "Christoffel's equation for sound", "values": {"longitudinal speed of sound": 6.08, "transverse speed of sound": 3.47, "Debye temperature": 403}, "vCPU_hours": 0.014, "longest_run": "Our DFT code, r²SCAN+D3 relaxation in a fixed cell for the elastic constants (2 atoms, 432 k-points, 3 steps): 7 s on 4 vCPUs (Intel Xeon)"}, {"method": "r²SCAN+D4, from the elastic constants", "program": "our DFT code", "structure_from": "r²SCAN+D4", "calculation": "Christoffel's equation for sound", "values": {"longitudinal speed of sound": 6.08, "transverse speed of sound": 3.48, "Debye temperature": 404}, "vCPU_hours": 0.016, "longest_run": "Our DFT code, r²SCAN+D4 relaxation in a fixed cell for the elastic constants (2 atoms, 7×7×7 k-mesh, 3 steps): 6 s on 4 vCPUs (Intel Xeon)"}, {"method": "r²SCAN+rVV10, from the elastic constants", "program": "our DFT code", "structure_from": "r²SCAN+rVV10", "calculation": "Christoffel's equation for sound", "values": {"longitudinal speed of sound": 6.07, "transverse speed of sound": 3.46, "Debye temperature": 401}, "vCPU_hours": 0.021, "longest_run": "Our DFT code, r²SCAN+rVV10 relaxation in a fixed cell for the elastic constants (2 atoms, 7×7×7 k-mesh, 3 steps): 10 s on 4 vCPUs (Intel Xeon)"}, {"method": "r²SCAN, from the elastic constants", "program": "our DFT code", "structure_from": "r²SCAN", "calculation": "Christoffel's equation for sound", "values": {"longitudinal speed of sound": 6.06, "transverse speed of sound": 3.49, "Debye temperature": 403}, "vCPU_hours": 0.017, "longest_run": "Our DFT code, r²SCAN relaxation in a fixed cell for the elastic constants (2 atoms, 7×7×7 k-mesh, 3 steps): 10 s on 4 vCPUs (Intel Xeon)"}, {"method": "r²SCAN, from the elastic constants", "program": "VASP 6.6.1", "structure_from": "r²SCAN", "calculation": "Christoffel's equation for sound", "values": {"longitudinal speed of sound": 6.07, "transverse speed of sound": 3.5, "Debye temperature": 404}}, {"method": "SCAN, from the elastic constants", "program": "VASP 6.6.1", "structure_from": "SCAN", "calculation": "Christoffel's equation for sound", "values": {"longitudinal speed of sound": 6.06, "transverse speed of sound": 3.49, "Debye temperature": 403}}], "hybrid functionals": [{"method": "B3LYP, from the polycrystal's moduli", "program": "our DFT code", "structure_from": "B3LYP", "calculation": "small strains in a hybrid", "notes": ["Our DFT code strained the relaxed crystal in B3LYP. Its stresses are corrected for a coarse k-mesh by runs of r²SCAN."], "values": {"Debye temperature": 412}, "vCPU_hours": 0.11, "longest_run": "Our DFT code, r²SCAN relaxation in a fixed cell for the elastic constants (2 atoms, 7×7×7 k-mesh, 3 steps): 13 s on 4 vCPUs (Intel Xeon)"}, {"method": "HSE06+D3, from the polycrystal's moduli", "program": "our DFT code", "structure_from": "HSE06+D3", "calculation": "small strains in HSE06", "notes": ["Our DFT code strained the relaxed crystal in HSE06+D3. Its stresses are corrected for a coarse k-mesh by runs of r²SCAN+rVV10."], "values": {"Debye temperature": 405}, "vCPU_hours": 0.067, "longest_run": "Our DFT code, r²SCAN+rVV10 relaxation in a fixed cell for the elastic constants (2 atoms, 432 k-points, 3 steps): 10 s on 4 vCPUs (Intel Xeon)"}, {"method": "HSE06, from the polycrystal's moduli", "program": "our DFT code", "structure_from": "HSE06", "calculation": "small strains in HSE06", "notes": ["Our DFT code strained the relaxed crystal in HSE06. Its stresses are corrected for a coarse k-mesh by runs of r²SCAN."], "values": {"Debye temperature": 405}, "vCPU_hours": 0.056, "longest_run": "Our DFT code, r²SCAN relaxation in a fixed cell for the elastic constants (2 atoms, 7×7×7 k-mesh, 3 steps): 7 s on 4 vCPUs (Intel Xeon)"}, {"method": "HSEsol, from the polycrystal's moduli", "program": "our DFT code", "structure_from": "HSEsol", "calculation": "small strains in a hybrid", "notes": ["Our DFT code strained the relaxed crystal in HSEsol. Its stresses are corrected for a coarse k-mesh by runs of r²SCAN."], "values": {"Debye temperature": 402}, "vCPU_hours": 0.14, "longest_run": "Our DFT code, r²SCAN relaxation in a fixed cell for the elastic constants (2 atoms, 432 k-points, 3 steps): 14 s on 4 vCPUs (Intel Xeon)"}, {"method": "PBE0, from the polycrystal's moduli", "program": "our DFT code", "structure_from": "PBE0", "calculation": "small strains in a hybrid", "notes": ["Our DFT code strained the relaxed crystal in PBE0. Its stresses are corrected for a coarse k-mesh by runs of r²SCAN."], "values": {"Debye temperature": 406}, "vCPU_hours": 0.11, "longest_run": "Our DFT code, r²SCAN relaxation in a fixed cell for the elastic constants (2 atoms, 7×7×7 k-mesh, 3 steps): 13 s on 4 vCPUs (Intel Xeon)"}, {"method": "r²SCAN0, from the polycrystal's moduli", "program": "our DFT code", "structure_from": "r²SCAN0", "calculation": "small strains in a hybrid", "notes": ["Our DFT code strained the relaxed crystal in r²SCAN0. Its stresses are corrected for a coarse k-mesh by runs of r²SCAN."], "values": {"Debye temperature": 417}, "vCPU_hours": 0.3, "longest_run": "Our DFT code, r²SCAN0 relaxation in a fixed cell for the elastic constants (2 atoms, 5×5×5 k-mesh, 2 steps): 45 s on 16 vCPUs (AMD EPYC)"}, {"method": "r²SCANh, from the polycrystal's moduli", "program": "our DFT code", "structure_from": "r²SCANh", "calculation": "small strains in a hybrid", "notes": ["Our DFT code strained the relaxed crystal in r²SCANh. Its stresses are corrected for a coarse k-mesh by runs of r²SCAN."], "values": {"Debye temperature": 411}, "vCPU_hours": 0.15, "longest_run": "Our DFT code, r²SCAN relaxation in a fixed cell for the elastic constants (2 atoms, 7×7×7 k-mesh, 3 steps): 13 s on 4 vCPUs (Intel Xeon)"}]}}